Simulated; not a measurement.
{"formula": "La2ZnPdO6", "space_group": "P2_1/c", "property": "phonon spectrum", "method": {"name": "harmonic phonons by finite displacements in r²SCAN", "program": "The DFT code for the forces and phonopy 4.13 for the interpolation, with our own scripts for the force constants and sums", "known_error": "In our tests of r²SCAN on insulators without moments, the highest optical frequency at Γ, without any longitudinal shift, was typically 1.3% from the measured one (91 crystals) and the entropy at 298 K 1.2% (62), with nine in ten within about 6 and 4%, but one soft polar mode was 30% too low."}, "notes": ["The force constants are from frozen waves at 8 distinct wavevectors, on a superlattice that is at least 11 Å across.", "The LO–TO splitting is from Born charges and ε∞ found by perturbation theory with r²SCAN.", "The optical frequencies at Γ are without the shift of the longitudinal modes.", "The sums over the modes are given whether or not the crystal survives to each temperature, and leave out anharmonicity and thermal expansion.", "An instability between the calculated wavevectors could be missed, as could a weak one to a uniform strain.", "The Debye temperature is that of a Debye spectrum with the same mean frequency, and can lie far from the usual one, which rests on the sound waves.", "The dispersion's lines are in the reciprocal axes of the conventional cell, and run from Γ up to the wave that doubles the primitive cell. A point with * is interpolated, which is least sure for the lowest branches, and can make a real mode imaginary. At ζ = 0 the longitudinal modes have their shift for that direction.", "Wavevectors q are in the reciprocal axes of the conventional cell.", "The remaining notes are on the crystal's structure and ground state.", "The gap of an oxide of Zn, Cd, In or tetravalent Sn in r²SCAN is often half the real one."], "values": {"has_imaginary_modes": false, "highest_frequency_cm-1": 646, "optical_frequencies_at_gamma_cm-1": [80, 86, 95, 117, 120, 134, 136, 143, 143, 148, 150, 151, 153, 159, 169, 174, 194, 199, 206, 206, 210, 220, 227, 228, 232, 271, 274, 280, 290, 297, 298, 312, 329, 339, 352, 362, 375, 376, 385, 392, 392, 402, 427, 431, 450, 530, 532, 534, 539, 544, 557, 559, 560, 570, 575, 606, 610], "highest_longitudinal_frequency_at_gamma_cm-1": 630, "frequencies_at_zone_boundary_cm-1": {"q = (0, 0, 1/2)": [59, 59, 61, 61, 108, 108, 112, 112, 128, 128, 136, 136, 141, 141, 148, 148, 184, 184, 186, 186, 207, 207, 209, 209, 224, 224, 232, 232, 265, 265, 287, 287, 308, 308, 313, 313, 346, 346, 372, 372, 376, 376, 401, 401, 433, 433, 438, 438, 531, 531, 541, 541, 549, 549, 563, 563, 593, 593, 624, 624], "q = (1/2, 1/2, 1/2)": [63, 63, 78, 78, 95, 95, 107, 107, 112, 112, 139, 139, 140, 140, 156, 156, 173, 173, 198, 198, 214, 214, 216, 216, 217, 217, 234, 234, 279, 279, 290, 290, 311, 311, 322, 322, 341, 341, 364, 364, 374, 374, 397, 397, 433, 433, 448, 448, 536, 536, 548, 548, 558, 558, 569, 569, 574, 574, 606, 606], "q = (1/2, 1/2, 0)": [68, 68, 76, 76, 91, 91, 100, 100, 114, 114, 127, 127, 159, 159, 163, 163, 187, 187, 195, 195, 199, 199, 214, 214, 216, 216, 226, 226, 272, 272, 302, 302, 306, 306, 326, 326, 344, 344, 362, 362, 376, 376, 391, 391, 434, 434, 448, 448, 520, 520, 550, 550, 555, 555, 567, 567, 589, 589, 615, 615], "q = (0, 1/2, 1/2)": [74, 74, 80, 80, 92, 92, 94, 94, 117, 117, 127, 127, 163, 163, 178, 178, 181, 181, 188, 188, 203, 203, 208, 208, 210, 210, 231, 231, 267, 267, 295, 295, 307, 307, 331, 331, 343, 343, 370, 370, 374, 374, 396, 396, 446, 446, 446, 446, 496, 496, 501, 501, 564, 564, 571, 571, 594, 594, 644, 644], "q = (1/2, 0, 1/2)": [75, 75, 79, 79, 92, 92, 110, 110, 119, 119, 133, 133, 149, 149, 164, 164, 183, 183, 184, 184, 202, 202, 203, 203, 220, 220, 225, 225, 264, 264, 282, 282, 312, 312, 321, 321, 333, 333, 370, 370, 380, 380, 389, 389, 442, 442, 456, 456, 501, 501, 550, 550, 560, 560, 563, 563, 593, 593, 632, 632], "q = (0, 1/2, 0)": [75, 75, 80, 80, 97, 97, 103, 103, 120, 120, 123, 123, 141, 141, 171, 171, 182, 182, 191, 191, 200, 200, 209, 209, 218, 218, 233, 233, 274, 274, 287, 287, 308, 308, 323, 323, 346, 346, 370, 370, 386, 386, 394, 394, 426, 426, 450, 450, 500, 500, 539, 539, 560, 560, 568, 568, 588, 588, 631, 631], "q = (1/2, 0, 0)": [78, 80, 88, 88, 89, 95, 103, 109, 110, 118, 120, 121, 159, 167, 175, 176, 177, 178, 181, 186, 193, 198, 207, 208, 209, 211, 223, 228, 265, 265, 287, 288, 299, 303, 324, 325, 327, 335, 366, 371, 375, 378, 389, 389, 450, 450, 464, 471, 495, 500, 513, 515, 559, 561, 569, 570, 597, 599, 643, 646]}, "dispersion_cm-1": {"(ζ, 0, 0)": {"ζ = 0": [0, 0, 0, 80, 86, 95, 117, 120, 134, 136, 143, 143, 150, 150, 153, 159, 169, 170, 174, 194, 199, 207, 207, 220, 227, 227, 232, 258, 271, 274, 280, 293, 297, 298, 312, 332, 339, 352, 362, 375, 376, 385, 392, 393, 427, 431, 450, 451, 530, 532, 534, 539, 544, 558, 560, 570, 575, 606, 610, 630], "ζ = 1/4*": [36, 51, 82, 85, 88, 91, 107, 116, 120, 133, 134, 137, 150, 155, 155, 161, 167, 183, 184, 186, 201, 202, 208, 210, 219, 224, 226, 246, 262, 268, 274, 297, 302, 312, 313, 322, 327, 342, 372, 376, 381, 382, 387, 390, 439, 441, 452, 460, 509, 510, 525, 537, 554, 557, 558, 572, 589, 604, 626, 640], "ζ = 1/2": [78, 80, 88, 88, 89, 95, 103, 109, 110, 118, 120, 121, 159, 167, 175, 176, 177, 178, 181, 186, 193, 198, 207, 208, 209, 211, 223, 228, 265, 265, 287, 288, 299, 303, 324, 325, 327, 335, 366, 371, 375, 378, 389, 389, 450, 450, 464, 471, 495, 500, 513, 515, 559, 561, 569, 570, 597, 599, 643, 646]}, "(0, ζ, 0)": {"ζ = 0": [0, 0, 0, 80, 86, 95, 120, 120, 134, 136, 143, 144, 148, 150, 151, 159, 161, 169, 181, 194, 199, 206, 210, 219, 225, 228, 232, 257, 271, 274, 280, 290, 297, 298, 312, 329, 352, 360, 375, 376, 378, 385, 392, 395, 402, 427, 441, 450, 530, 532, 534, 539, 557, 559, 560, 570, 574, 606, 610, 626], "ζ = 1/4*": [43, 44, 61, 83, 93, 101, 108, 115, 126, 126, 132, 137, 146, 146, 158, 164, 169, 172, 190, 193, 198, 205, 210, 213, 218, 227, 233, 242, 273, 283, 287, 292, 297, 305, 306, 327, 350, 354, 372, 374, 379, 391, 392, 400, 405, 431, 446, 450, 511, 513, 536, 538, 557, 564, 564, 572, 577, 602, 616, 632], "ζ = 1/2": [75, 75, 80, 80, 97, 97, 103, 103, 120, 120, 123, 123, 141, 141, 171, 171, 182, 182, 191, 191, 200, 200, 209, 209, 218, 218, 233, 233, 274, 274, 287, 287, 308, 308, 323, 323, 346, 346, 370, 370, 386, 386, 394, 394, 426, 426, 450, 450, 500, 500, 539, 539, 560, 560, 568, 568, 588, 588, 631, 631]}, "(0, 0, ζ)": {"ζ = 0": [0, 0, 0, 80, 86, 95, 117, 121, 134, 136, 143, 143, 150, 151, 153, 159, 169, 169, 174, 194, 199, 207, 207, 220, 222, 227, 232, 264, 271, 274, 280, 291, 297, 299, 312, 337, 339, 352, 362, 375, 376, 385, 392, 401, 423, 431, 437, 450, 530, 532, 534, 540, 544, 559, 560, 570, 575, 606, 610, 630], "ζ = 1/4*": [31, 33, 61, 79, 80, 95, 117, 121, 127, 132, 142, 144, 145, 146, 150, 153, 175, 177, 181, 191, 199, 209, 209, 216, 218, 226, 228, 254, 268, 270, 281, 290, 301, 304, 310, 329, 341, 349, 367, 374, 377, 379, 396, 402, 428, 432, 436, 446, 531, 532, 539, 541, 543, 555, 560, 570, 580, 605, 613, 629], "ζ = 1/2": [59, 59, 61, 61, 108, 108, 112, 112, 128, 128, 136, 136, 141, 141, 148, 148, 184, 184, 186, 186, 207, 207, 209, 209, 224, 224, 232, 232, 265, 265, 287, 287, 308, 308, 313, 313, 346, 346, 372, 372, 376, 376, 401, 401, 433, 433, 438, 438, 531, 531, 541, 541, 549, 549, 563, 563, 593, 593, 624, 624]}}, "density_of_states": {"bin_width_cm-1": 40, "percent_of_modes": [0, 4, 10, 9, 10, 12, 4, 8, 6, 10, 3, 4, 3, 7, 7, 4, 0]}, "mean_frequency_cm-1": 303, "mean_frequency_by_element_cm-1": {"La": 129, "Zn": 187, "Pd": 262, "O": 387}, "debye_temperature_of_the_mean_frequency_K": 581, "widest_gap_cm-1": 24, "branch_groups": [{"branches": 48, "range_cm-1": [0, 471], "kinetic_energy_percent": {"O": 52, "La": 25, "Zn": 12, "Pd": 11}}, {"branches": 12, "range_cm-1": [495, 646], "kinetic_energy_percent": {"O": 91}}], "zero_point_energy_meV_per_atom": 56.3, "vibrational_free_energy_meV_per_atom": {"50 K": 56, "100 K": 54, "200 K": 43, "298 K": 24, "600 K": -73, "1000 K": -259}, "vibrational_entropy_J_per_K_mol_atoms": {"50 K": 1.6, "100 K": 6.0, "200 K": 15.1, "298 K": 22.6, "600 K": 38.2, "1000 K": 50.5}, "isochoric_heat_capacity_J_per_K_mol_atoms": {"50 K": 3.6, "100 K": 9.4, "200 K": 16.9, "298 K": 20.4, "600 K": 23.6, "1000 K": 24.4}, "isochoric_specific_heat_at_298_K_J_per_g_K": 0.374, "mean_on_site_force_constant_N_per_m": {"La": 172, "Zn": 151, "Pd": 570, "O": 161}, "rms_displacement_along_one_axis_at_298_K_Å": {"La": 0.076, "Zn": 0.074, "Pd": 0.057, "O": 0.088}, "rms_displacement_along_one_axis_at_0_K_Å": {"La": 0.034, "Zn": 0.04, "Pd": 0.029, "O": 0.058}, "rms_displacement_by_axis_at_298_K_Å": {"La": {"a": 0.077, "b": 0.077, "c": 0.077}, "Zn": {"a": 0.075, "b": 0.074, "c": 0.077}, "Pd": {"a": 0.058, "b": 0.057, "c": 0.058}, "O": {"a": 0.086, "b": 0.09, "c": 0.088}}}, "structure": {"cell": {"a": 5.583, "b": 5.652, "c": 9.673, "beta": 125.22}, "sites": [["La", "4e", 0.2594, 0.0451, 0.7496], ["Zn", "2a", 0, 0, 0], ["Pd", "2d", 0.5, 0, 0.5], ["O", "4e", 0.169, 0.0186, 0.253], ["O", "4e", 0.2573, 0.7064, 0.0448], ["O", "4e", 0.3409, 0.213, 0.0456]], "relaxed_in": "r²SCAN", "starting_structure": "a calculated one from the Alexandria database"}, "ground_state": {"method": "r²SCAN", "program": "dft", "energy_above_hull_meV_per_atom": 0, "magnetic_order": "none"}, "notes_on_the_results": {"notes": ["The zone's boundary is listed only where a wave doubles the cell. The softest mode there has 62% of its kinetic energy on La, 14% on O, 14% on Pd and 10% on Zn, and moves the atoms mostly along a. La moves furthest."]}, "run_times": {"this_property": ["r²SCAN single point, 145 runs: from 9 s (20 atoms, 128 k-points) to 2.0 min (40 atoms, 64 k-points) on 16 vCPUs, summing to 76 min.", "r²SCAN DFPT permittivity and Born charges with their ground state (20 atoms, 75 k-points, further k-points of its own for the field's response): 30 s on 16 vCPUs (AMD EPYC).", "phonopy, phonon spectrum and thermal properties from given force constants (20 atoms): 17 s on 4 vCPUs (Intel Xeon).", "phonopy, phonon density of states from given force constants (20 atoms): 3 s on 4 vCPUs (AMD EPYC).", "phonopy, phonon dispersion from given force constants (20 atoms): 2 s on 4 vCPUs (AMD EPYC).", "Together these used 20 vCPU-hours."]}}